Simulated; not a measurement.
{"formula": "Y2Co2SnGeC", "space_group": "Cm", "property": "magnetic ground state among collinear orders", "method": {"name": "r²SCAN", "program": "dft", "known_error": "On metals of V to Ni other than oxides and halides in our tests, it told rightly whether a magnet has a net moment or is an antiferromagnet in 82 of 96, made strong magnets' net moments 14% too large on average, and gave moments to 13 of 22 that have no magnetic order. Its competing phases and elements may have used any of our builds. Put on one zero, their energies agreed within 0.13 meV per atom in nine of ten, but about one magnetic run in fifty ended in another state."}, "notes": ["The moments are spins alone, and a site's is that within a sphere whose radius is about 0.4 of its atom's shortest bond.", "A label such as Co1 counts that element's sites, in the structure's order.", "The values with spin–orbit coupling rest on a further run, with no atom moved and the spins started along c. All the others leave it out.", "r²SCAN puts the magnetic metals Cr, Fe and Co too low in energy beside many of their compounds, so one that has been made can seem unstable, most of all where that element is among its competing phases.", "Plain r²SCAN's moments in the antiferromagnetic metals that we tested were about right where the measured ones are large, but 1 to 2 μB too high where those are about 2 μB or less. Plain r²SCAN also gives moments, small or large, to many metals that have no magnetic order."], "caution": "Some of these results are doubtful; see the notes after them.", "values": {"magnetic_order": "antiferromagnetic", "kind_of_order_is_decided_in_this_method": true, "net_moment_μB_per_formula_unit": 0.0, "site_moments_μB": {"Co1": [0.81, -0.81, 0.74, -0.74], "Co2": [0.83, -0.83, 0.77, -0.77]}, "with_spin_orbit": {"sizes_of_spin_moments_μB": {"Co": 0.78}}, "without_it_on_the_same_k_points": {"sizes_of_spin_moments_μB": {"Co": 0.79}}, "list_of_orders": [{"order": "the ground state's order (spins opposed in 1/4 of the Co1–Co2 pairs at 3.05 Å, all at 3.47 Å and all at 5.70 Å)", "energy_meV_per_magnetic_atom": -19.4}, {"order": "spins opposed in half of the Co1–Co2 pairs at 3.05 Å, all at 3.47 Å and all at 5.70 Å", "energy_meV_per_magnetic_atom": -19.1}, {"order": "spins opposed in half of the Co1–Co2 pairs at 3.05 Å, all at 3.47 Å and none at 5.70 Å", "energy_meV_per_magnetic_atom": -19.0}, {"order": "spins opposed in none of the Co1–Co2 pairs at 3.05 Å, all at 3.47 Å and none at 5.70 Å", "energy_meV_per_magnetic_atom": -18.3}, {"order": "parallel spins (0.2 μB on only half of the Co)", "energy_meV_per_magnetic_atom": 0}]}, "structure": {"cell": {"a": 11.034, "b": 3.998, "c": 7.015, "beta": 128.4}, "sites": [["Y", "2a", 0, 0, 0], ["Y", "2a", 0.1111, 0, 0.5681], ["Co", "2a", 0.3605, 0, 0.1815], ["Co", "2a", 0.7303, 0, 0.3377], ["Sn", "2a", 0.3936, 0, 0.577], ["Ge", "2a", 0.72, 0, 0.9863], ["C", "2a", 0.5489, 0, 0.2724]], "relaxed_in": "r²SCAN", "starting_structure": "a calculated one from the Open Quantum Materials Database"}, "ground_state": {"method": "r²SCAN", "program": "dft", "energy_above_hull_meV_per_atom": 41}, "notes_on_the_results": {"notes": ["By their coarse meshes of k-points, the list's energies can be several meV off.", "Spins are opposed in 1/4 of the Co1–Co2 pairs at 3.04 Å and in all at 3.51 Å.", "This is the lowest state found from nine collinear starts. The list's distances and energies, per Co, are from rougher runs with fewer k-points, on the structure relaxed from parallel spins. With the two compared states relaxed and with the full k-points, this state lies 24 meV per Co below parallel spins. The list leaves out further states, from −14.9 up."]}}